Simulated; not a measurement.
{"formula": "Fe2RuRh5", "space_group": "Pbam", "property": "magnetic ground state among collinear orders", "method": {"name": "r²SCAN", "program": "dft", "known_error": "On metals of V to Ni other than oxides and halides in our tests, it told rightly whether a magnet has a net moment or is an antiferromagnet in 82 of 96, made strong magnets' net moments 14% too large on average, and gave moments to 13 of 22 that have no magnetic order. Its competing phases and elements may have used any of our builds. Put on one zero, their energies agreed within 0.13 meV per atom in nine of ten, but about one magnetic run in fifty ended in another state."}, "notes": ["The moments are spins alone, and a site's is that within a sphere whose radius is about 0.4 of its atom's shortest bond.", "A label such as Rh2 counts that element's sites, in the structure's order.", "r²SCAN puts the magnetic metals Cr, Fe and Co too low in energy beside many of their compounds, so one that has been made can seem unstable, most of all where that element is among its competing phases.", "Plain r²SCAN's moments in the antiferromagnetic metals that we tested were about right where the measured ones are large, but 1 to 2 μB too high where those are about 2 μB or less. Plain r²SCAN also gives moments, small or large, to many metals that have no magnetic order."], "caution": "Some of these results are doubtful; see the notes after them.", "values": {"magnetic_order": "antiferromagnetic", "kind_of_order_is_decided_in_this_method": true, "net_moment_μB_per_formula_unit": 0.0, "site_moments_μB": {"Fe": [3.29, -3.29], "Ru": [0.44, -0.44, 0.36, -0.36], "Rh2": [0.09, -0.09, 0.07, -0.07], "Rh3": [0.22, -0.22, 0.0]}, "list_of_orders": [{"order": "the ground state's order (spins opposed in 2/3 of the Fe–Fe pairs at 3.75 Å, none at 3.79 Å and 7/10 at 5.33 Å)", "energy_meV_per_magnetic_atom": -36}, {"order": "spins opposed in half of the Fe–Fe pairs at 3.75 Å, none at 3.79 Å and 7/10 at 5.33 Å", "energy_meV_per_magnetic_atom": -28}, {"order": "spins opposed in 2/3 of the Fe–Fe pairs at 3.75 Å, none at 3.79 Å and 3/5 at 5.33 Å", "energy_meV_per_magnetic_atom": -23}, {"order": "spins opposed in 1/3 of the Fe–Fe pairs at 3.75 Å, none at 3.79 Å and 2/5 at 5.33 Å", "energy_meV_per_magnetic_atom": -20}, {"order": "parallel spins on Fe with Ru opposed", "energy_meV_per_magnetic_atom": 0}, {"order": "spins opposed in all of the Fe–Fe pairs at 3.75 Å, none at 3.79 Å and 3/5 at 5.33 Å", "energy_meV_per_magnetic_atom": 40}]}, "structure": {"cell": {"a": 5.324, "b": 10.663, "c": 3.783}, "sites": [["Fe", "4g", 0.256, 0.1253, 0], ["Ru", "2b", 0, 0, 0.5], ["Rh", "2d", 0, 0.5, 0.5], ["Rh", "4g", 0.2415, 0.877, 0], ["Rh", "4h", 0.0075, 0.2484, 0.5]], "relaxed_in": "r²SCAN", "starting_structure": "a calculated one from the Alexandria database"}, "ground_state": {"method": "r²SCAN", "program": "dft", "energy_above_hull_meV_per_atom": 75}, "notes_on_the_results": {"notes": ["By their coarse meshes of k-points, the list's energies can be several meV off.", "Spins are opposed in all of the Fe–Fe pairs at 3.73 Å and in half at 3.76 Å.", "This is the lowest state found from 16 collinear starts. The list's distances and energies, per Fe, are from rougher runs with fewer k-points, on the structure relaxed from parallel spins. With the two compared states relaxed and with the full k-points, this state lies 38 meV per Fe below the state whose large Fe spins are parallel. The list leaves out further states, from −18.4 up."]}}